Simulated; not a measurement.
{"formula": "Sn4AsTeSe2", "space_group": "P2/m", "property": "optical response and colour of a metal", "method": {"name": "r²SCAN+rVV10", "program": "dft", "known_error": "In our tests on 21 metals, its reflectance near 633 nm missed the measured one by 4 percentage points in the median, but by 19 to 28 in copper, TiN and AuAl₂, and in an earlier test by 38 in VN."}, "notes": ["The spectrum is that of independent particles, without local fields or spin–orbit coupling. The free electrons' damping isn't calculated, but taken as 0.1 eV. The transitions between bands are smeared by 0.1 eV, and their lifetimes, which would smooth peaks and dips, are left out.", "A reflectance is a flat surface's at normal incidence, and the colour is that of its mirror reflection in daylight. They and ε are means over polarisations. The film is free-standing and has that mean ε, and the sunlight is AM1.5G. The sphere is far smaller than the wavelength, and a value for a range is a mean over photon energy.", "The lowest plasmon is taken as the first energy at which ε₁ rises through zero with an ε₂ under 2, or under 5 if that zero is sharp. The strongest peak of energy loss can lie far higher. Over 8 eV ε₁ often grazes zero, so the plasmon can be many eV wide, and another zero could have counted. Its energy hasn't been tested against measurement."], "structure": {"cell": {"a": 7.322, "b": 4.22, "c": 7.391, "beta": 109.38}, "sites": [["Sn", "2m", 0.2552, 0, 0.766], ["Sn", "2n", 0.2444, 0.5, 0.2348], ["As", "1a", 0, 0, 0], ["Te", "1f", 0, 0.5, 0.5], ["Se", "1e", 0.5, 0.5, 0], ["Se", "1g", 0.5, 0, 0.5]], "relaxed_in": "r²SCAN+rVV10", "starting_structure": "a calculated one from the Alexandria database"}, "values": {"unscreened_plasma_energy_of_free_electrons_eV": 4.19, "least_unscreened_plasma_energy_over_polarisations_eV": 3.86, "polarisation_of_plasmon_and_onset": "in the direction in which the crystal conducts best", "lowest_plasmon_eV": 15.47, "interband_onset_eV": null, "reflectance_percent": {"450 nm": 68, "550 nm": 71, "633 nm": 71, "650 nm": 71}, "permittivity_at_633_nm": {"ε1": -9.7, "ε2": 54}, "interband_ε2": {"0.5 eV": 19, "0.75 eV": 4.4, "1 eV": 3.6, "1.25 eV": 17, "1.5 eV": 46, "2 eV": 50, "3 eV": 18, "5 eV": 3.3}, "plasmonic_quality_−ε1/ε2_at_633_nm": 0.18, "colour_CIELAB": {"L*": 87, "a*": 0, "b*": 2, "C*": 2}, "sunlight_absorbed_by_an_opaque_piece_percent": 36, "daylight_through_a_10_nm_film_percent": 9, "width_of_hyperbolic_range_eV": 0.0, "absorption_of_a_small_sphere_in_water_um2_per_um3": {"400 to 700 nm": 8.3, "700 to 1350 nm": 1.5}, "mean_interband_ε2_from_800_to_2500_nm": 15}, "ground_state": {"method": "r²SCAN+rVV10", "program": "dft", "energy_above_hull_meV_per_atom": 68, "magnetic_order": "none"}, "notes_on_the_results": {"notes": ["The free electrons' plasma energy is 4.19 eV (4.4 along b, 4.3 at 54° from a and 3.9 at 34° from c). The plasmon is given for light polarised in the direction in which the crystal conducts best. That polarisation's ε₁ first rises through zero at 0.83 eV, but with an ε₂ of 7.0 that is too damped to count as a plasmon. The lowest zero that is sharp, or has little loss, is the plasmon at 15.47 eV.", "Up to 8 eV, the mean ε₂ of the transitions between bands has a local peak of 67 at 1.8 eV. For light polarised in the direction in which the crystal conducts best, the ε₂ of the transitions between bands is already over 1 at 0.3 eV, the lowest energy that is looked at, so no onset is given. A clear window, in which it stays under 1 just above the plasmon, is looked for only where the plasmon lies under 5 eV.", "Between 0.5 and 5 eV, a small sphere of it in water absorbs with its most prominent peak at 0.79 eV, where its cross-section for each volume is 11 μm² per μm³ and ε is −2.1 + 6.3i for the polarisation that absorbs most. By 5 eV that cross-section has risen further, to 155. The sphere's plasmon needs ε₁ near −3.5 and a small ε₂.", "From 1.82 eV to 1.88 eV, ε₁ is negative for one polarisation and positive for another. But to count as hyperbolic it has to be larger in size than ε₂ in both, and no such range is 0.05 eV wide. Within that stretch it comes nearest at 1.85 eV, where ε is −3.5 + 60i along b and 4.2 + 63i at 9° from a."]}, "run_times": {"this_property": ["r²SCAN+rVV10 single point with independent-particle optics (8 atoms, 250 k-points, 120 bands, k·p interpolation between the k-points): 41 s on 16 vCPUs (AMD EPYC)."]}}